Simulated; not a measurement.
{"material": "amorphous SiO₂/largely crystalline HfO₂ with an oxide layer of 75% Ge and 25% Sr", "family": "dipole layers between amorphous silica and largely crystalline hafnia", "design": {"dopant": "Ge", "codopant": "Sr", "share": 25}, "added_cations_1e14_per_cm2": {"Ge": 5.44, "Sr": 1.81}, "method": "Learned potentials made this structure. NEP89 quenched the two films, and PET-MAD relaxed them, and then, with every mass set to 25 u, melted the middle of the stack at 5000 K, held it at 3200 K for 4.5 ps, cooled it to 1400 K in 9 ps and then to 100 K, and relaxed it. r²SCAN at 500 eV (PAW, Γ point, dipole correction) then relaxed it for up to 12 steps, towards 0.12 eV/Å. Atoms tagged 0 stayed where the potentials put them, and those tagged 2 moved as one body. The undoped stacks' and crystalline oxides' values were calculated beforehand in the DFT code, with the same PAW files. A threshold shift is the vacuum step of a blank, which is the same stack with a layer of HfO₂, less this stack's.", "check_against_measurements": "This method missed its check: for six elements, differences between mean shifts were 0.32 V off, where 0.25 was allowed and predicting no change gives 0.44. That supports a large change's direction, and not its size. The other quantities are unchecked. No measured shift was compared for Ge. Measured with Sr alone, in other stacks: the most negative of five caps of unknown dose (Kirsch et al., Applied Physics Letters, 2008), whose shifts were 0.25 to 0.6 V in size (Sivasubramani et al., VLSI Symposium 2007).", "limits": "There is no silicon channel, gate metal or fixed charge, and the layer was put at the interface by hand. The potentials have no explicit long-range electrostatics. PET-MAD's energies favour large dipoles more than r²SCAN's do, so it probably exaggerates differences between layers. The slab's free faces can set its gap. The melt's height is fixed by an assumed volume for each oxide, which the added thickness mostly repeats.", "note": "This is one small glass. Its step scatters from glass to glass by 0.6 to 1.2 V, depending on the layer, so only the mean of many is a prediction. A state's shares are as the DFT code divides it among the atoms, and another division would give other shares.", "zero_of_the_shifts": "The blank only adds HfO₂ to HfO₂, which should shift nothing, yet its vacuum step lies 0.26 ± 0.05 V from that of the stack with no layer, for an unknown cause. So the zero of these shifts is unsure by about that much, and those from the blank were mostly more negative than the measured ones.", "threshold_shift_of_all_cells_V": {"mean": -0.5, "standard_error": 0.07, "cells": 128, "mean_from_the_stack_with_no_layer": -0.235}, "r2SCAN": {"vacuum_step_hafnia_less_silica_eV": -1.047, "slab_gap_eV": 3.724, "highest_filled_state_shares": {"O": 0.94, "Si": 0.0, "Hf": 0.05, "Ge": 0.0, "Sr": 0.0}, "lowest_empty_state_shares": {"O": 0.61, "Si": 0.03, "Hf": 0.12, "Ge": 0.22, "Sr": 0.02}, "threshold_shift_V": -0.375, "largest_force_left_eV_per_angstrom": 0.111, "dopants": {"Ge": {"effective_coordination_number": 4.11, "oxygen_bond_angstrom": 1.775, "share_of_its_oxygens_on_Si": 0.39, "share_of_its_oxygens_on_Hf": 0.57}, "Sr": {"effective_coordination_number": 4.96, "oxygen_bond_angstrom": 2.546, "share_of_its_oxygens_on_Si": 1.0, "share_of_its_oxygens_on_Hf": 0.08}}, "Si_O_Si_bridges": 41, "oxygens_on_one_Si": 14, "O_O_bonds": 0}, "structure_from_the_learned_potentials": {"cell_angstrom": [10.5, 10.5, 29.0], "elements": "O O Si O O O O O O Si Si O Si Si Si O O O Si O O O Si O O O Si Si O O Si O O O Si O Si O O Si O O O O O Si O Si O Si Si O O Si Si Si O O O O O Si O O O O Si Si O O O O Hf Hf O Hf O O Hf O Hf O O Hf Hf O Hf O Hf O O O O O O Hf O O O O O Hf O Hf O O Hf Hf O O Hf O O O O O O O O O Hf O O O O Hf O O Hf Hf Hf O O Hf O Hf Hf O O O O O Hf O O O Ge Sr O O Ge O Ge O O O O Ge O Ge O O Sr O O Ge", "tags": "1000010001111101010001000001111010010001110111011001110010010001001010101112121211112221212222111111221111212121222121221211221211112222222211221111111111111111111111", "positions_angstrom": [[5.376, 4.691, 10.246], [2.27, 1.735, 8.474], [4.449, 5.534, 6.277], [8.019, 7.15, 5.284], [8.524, 3.012, 6.508], [10.136, 5.16, 10.5], [5.318, 6.712, 5.536], [0.569, 9.319, 8.724], [6.514, 10.289, 7.774], [2.957, 0.764, 9.662], [0.538, 8.543, 13.593], [5.816, 9.077, 9.83], [2.886, 4.566, 12.071], [2.822, 9.913, 12.324], [6.81, 8.898, 8.592], [7.666, 3.116, 13.775], [5.598, 1.404, 5.911], [8.344, 8.961, 9.24], [6.651, 0.181, 6.176], [6.735, 7.722, 7.482], [9.37, 0.597, 7.928], [2.699, 0.366, 13.663], [8.494, 4.187, 7.621], [1.124, 5.967, 8.4], [9.398, 8.479, 6.975], [2.342, 7.92, 7.253], [1.857, 1.486, 6.886], [9.924, 3.556, 10.247], [4.382, 1.206, 10.334], [9.658, 9.076, 12.826], [7.697, 2.475, 12.26], [7.057, 4.287, 8.321], [4.297, 9.302, 12.015], [2.818, 5.676, 6.182], [5.484, 4.293, 8.666], [6.51, 8.385, 19.824], [4.62, 2.615, 6.409], [8.17, 0.663, 5.739], [8.886, 5.684, 7.205], [5.658, 8.718, 11.385], [3.437, 2.609, 15.552], [0.384, 6.95, 13.808], [1.88, 10.378, 6.654], [5.744, 7.117, 11.241], [0.612, 2.666, 10.741], [0.952, 6.081, 10.048], [4.791, 5.529, 7.872], [10.117, 6.067, 14.969], [4.819, 1.549, 13.219], [1.972, 9.331, 7.888], [1.638, 6.504, 6.933], [8.645, 3.279, 11.249], [2.09, 4.223, 13.43], [5.484, 5.581, 11.602], [9.27, 1.555, 6.604], [6.573, 7.714, 5.862], [0.503, 7.468, 10.61], [0.367, 1.914, 6.327], [4.869, 4.063, 5.677], [6.389, 5.0, 15.608], [4.868, 2.918, 8.011], [9.285, 6.987, 6.323], [3.149, 9.836, 8.88], [6.772, 5.263, 12.534], [9.59, 3.572, 8.649], [6.321, 9.27, 5.389], [4.725, 2.067, 11.698], [9.541, 9.507, 8.231], [3.526, 3.154, 11.586], [3.066, 2.214, 6.089], [2.2, 5.332, 10.827], [0.346, 6.641, 5.931], [4.865, 4.265, 19.628], [8.173, 4.43, 19.559], [9.866, 0.501, 19.927], [3.032, 0.678, 22.179], [5.444, 10.396, 17.962], [8.282, 9.77, 21.7], [4.839, 9.373, 19.592], [6.53, 7.365, 23.713], [9.754, 1.674, 18.156], [7.954, 9.791, 14.941], [1.294, 1.142, 18.499], [6.52, 1.696, 18.562], [10.031, 5.926, 22.19], [3.028, 4.551, 23.664], [8.285, 3.261, 23.286], [6.106, 7.688, 16.443], [4.783, 8.512, 23.284], [6.522, 5.533, 20.14], [1.283, 7.042, 21.898], [4.78, 1.796, 21.893], [4.782, 7.044, 21.895], [3.03, 9.802, 23.647], [10.44, 1.147, 16.309], [8.176, 9.465, 19.582], [9.931, 6.953, 16.252], [8.094, 2.93, 18.026], [8.038, 0.396, 17.905], [10.041, 8.475, 19.781], [10.03, 7.364, 23.713], [3.032, 5.925, 22.19], [3.088, 0.07, 20.02], [1.325, 4.448, 19.485], [6.588, 0.444, 20.132], [4.993, 5.625, 18.004], [6.531, 5.928, 22.187], [2.969, 2.073, 17.773], [10.036, 2.111, 23.706], [6.531, 3.091, 20.005], [8.282, 8.515, 23.285], [4.174, 5.47, 12.516], [8.287, 4.52, 21.707], [1.286, 1.795, 21.888], [1.277, 9.767, 21.7], [10.194, 3.296, 19.326], [6.534, 9.807, 23.656], [3.503, 8.149, 18.683], [4.787, 9.768, 21.701], [10.036, 4.554, 23.664], [1.163, 9.903, 19.549], [3.032, 2.108, 23.713], [4.882, 2.738, 18.036], [8.728, 5.786, 14.13], [4.777, 4.518, 21.707], [4.781, 3.261, 23.288], [9.83, 5.733, 19.916], [6.532, 4.554, 23.658], [2.321, 4.426, 15.543], [6.76, 9.545, 16.538], [9.816, 7.146, 18.233], [3.216, 5.68, 19.865], [8.28, 7.044, 21.896], [10.034, 0.676, 22.18], [6.532, 2.114, 23.709], [1.282, 8.511, 23.284], [6.532, 0.679, 22.181], [3.034, 7.362, 23.716], [10.031, 9.805, 23.655], [8.283, 1.795, 21.893], [1.852, 3.677, 17.398], [2.956, 3.169, 19.628], [1.284, 3.26, 23.286], [1.282, 4.516, 21.705], [8.444, 1.032, 12.557], [6.294, 2.441, 11.471], [8.162, 9.952, 13.27], [8.911, 7.034, 11.533], [2.752, 0.384, 16.383], [6.986, 9.104, 12.252], [7.307, 4.782, 14.16], [1.827, 8.704, 12.647], [3.129, 6.541, 18.141], [3.021, 6.05, 16.394], [7.974, 5.762, 17.917], [5.36, 0.117, 15.383], [1.31, 6.237, 18.39], [6.441, 6.103, 17.057], [2.188, 0.337, 11.108], [1.071, 10.288, 16.362], [8.296, 8.459, 17.809], [0.371, 4.69, 15.306], [0.817, 1.994, 12.887], [0.695, 9.414, 14.906], [0.822, 9.129, 17.671], [4.002, 1.024, 14.789]]}, "structure_after_r2SCAN": {"cell_angstrom": [10.5, 10.5, 29.0], "elements": "O O Si O O O O O O Si Si O Si Si Si O O O Si O O O Si O O O Si Si O O Si O O O Si O Si O O Si O O O O O Si O Si O Si Si O O Si Si Si O O O O O Si O O O O Si Si O O O O Hf Hf O Hf O O Hf O Hf O O Hf Hf O Hf O Hf O O O O O O Hf O O O O O Hf O Hf O O Hf Hf O O Hf O O O O O O O O O Hf O O O O Hf O O Hf Hf Hf O O Hf O Hf Hf O O O O O Hf O O O Ge Sr O O Ge O Ge O O O O Ge O Ge O O Sr O O Ge", "tags": "1000010001111101010001000001111010010001110111011001110010010001001010101112121211112221212222111111221111212121222121221211221211112222222211221111111111111111111111", "positions_angstrom": [[5.314, 4.691, 10.212], [2.27, 1.735, 8.474], [4.449, 5.534, 6.277], [8.019, 7.15, 5.284], [8.524, 3.012, 6.508], [10.08, 5.119, 10.498], [5.318, 6.712, 5.536], [0.569, 9.319, 8.724], [6.514, 10.289, 7.774], [2.921, 0.758, 9.631], [0.408, 8.381, 13.213], [5.734, 8.914, 9.751], [2.742, 4.43, 11.914], [2.68, 9.871, 12.16], [6.81, 8.898, 8.592], [7.623, 2.994, 13.656], [5.598, 1.404, 5.911], [8.33, 8.981, 9.236], [6.651, 0.181, 6.176], [6.735, 7.722, 7.482], [9.37, 0.597, 7.928], [2.501, 0.285, 13.498], [8.494, 4.187, 7.621], [1.124, 5.967, 8.4], [9.398, 8.479, 6.975], [2.342, 7.92, 7.253], [1.857, 1.486, 6.886], [9.887, 3.521, 10.246], [4.368, 1.104, 10.271], [9.515, 8.94, 12.5], [7.627, 2.392, 12.128], [7.057, 4.287, 8.321], [4.192, 9.357, 11.911], [2.818, 5.676, 6.182], [5.484, 4.293, 8.666], [6.204, 8.303, 19.336], [4.62, 2.615, 6.409], [8.17, 0.663, 5.739], [8.886, 5.684, 7.205], [5.504, 8.668, 11.316], [3.188, 2.482, 15.381], [0.244, 6.789, 13.442], [1.88, 10.378, 6.654], [5.463, 7.074, 11.338], [0.546, 2.631, 10.789], [0.841, 6.09, 10.02], [4.791, 5.529, 7.872], [9.971, 5.964, 14.643], [4.531, 1.722, 13.112], [1.972, 9.331, 7.888], [1.638, 6.504, 6.933], [8.542, 3.254, 11.143], [1.935, 3.944, 13.214], [5.299, 5.516, 11.599], [9.27, 1.555, 6.604], [6.573, 7.714, 5.862], [0.26, 7.457, 10.502], [0.367, 1.914, 6.327], [4.869, 4.063, 5.677], [6.145, 4.843, 15.347], [4.868, 2.918, 8.011], [9.285, 6.987, 6.323], [3.149, 9.836, 8.88], [6.637, 5.124, 12.391], [9.59, 3.572, 8.649], [6.321, 9.27, 5.389], [4.618, 2.072, 11.562], [9.541, 9.507, 8.231], [3.457, 3.156, 11.21], [3.066, 2.214, 6.089], [2.106, 5.402, 10.801], [0.346, 6.641, 5.931], [4.6, 4.175, 19.209], [7.909, 4.32, 19.115], [9.548, 0.411, 19.47], [2.734, 0.585, 21.727], [5.175, 10.329, 17.519], [7.984, 9.677, 21.248], [4.56, 9.319, 19.143], [6.233, 7.272, 23.261], [9.469, 1.583, 17.67], [7.864, 9.72, 14.693], [0.945, 1.046, 18.081], [6.256, 1.624, 18.12], [9.734, 5.833, 21.738], [2.73, 4.458, 23.212], [7.987, 3.168, 22.834], [5.861, 7.581, 15.977], [4.485, 8.42, 22.832], [6.246, 5.438, 19.685], [0.985, 6.949, 21.446], [4.482, 1.703, 21.441], [4.484, 6.951, 21.443], [2.732, 9.709, 23.195], [10.271, 1.064, 15.813], [7.893, 9.376, 19.155], [9.818, 6.899, 15.889], [7.811, 2.847, 17.549], [7.778, 0.3, 17.46], [9.758, 8.382, 19.382], [9.732, 7.271, 23.261], [2.734, 5.832, 21.738], [2.808, 0.077, 19.514], [1.018, 4.35, 19.064], [6.302, 0.354, 19.681], [4.717, 5.564, 17.613], [6.233, 5.835, 21.735], [2.697, 1.924, 17.534], [9.738, 2.018, 23.255], [6.288, 2.997, 19.57], [7.984, 8.422, 22.833], [4.017, 5.273, 12.522], [7.989, 4.427, 21.255], [0.988, 1.702, 21.436], [0.979, 9.674, 21.248], [9.883, 3.188, 18.878], [6.236, 9.714, 23.204], [3.188, 8.093, 18.283], [4.489, 9.675, 21.249], [9.739, 4.461, 23.212], [0.86, 9.816, 19.121], [2.734, 2.015, 23.261], [4.597, 2.654, 17.69], [8.532, 5.73, 13.898], [4.479, 4.425, 21.256], [4.483, 3.168, 22.836], [9.563, 5.616, 19.504], [6.234, 4.461, 23.206], [2.111, 4.294, 15.28], [6.527, 9.437, 16.156], [9.543, 7.054, 17.841], [2.933, 5.582, 19.433], [7.982, 6.952, 21.444], [9.736, 0.583, 21.728], [6.234, 2.021, 23.257], [0.984, 8.418, 22.832], [6.234, 0.586, 21.729], [2.736, 7.269, 23.264], [9.733, 9.712, 23.203], [7.985, 1.702, 21.441], [1.575, 3.557, 17.095], [2.661, 3.07, 19.3], [0.987, 3.167, 22.834], [0.984, 4.423, 21.253], [8.408, 0.956, 12.356], [6.213, 2.341, 11.39], [8.1, 9.867, 13.032], [8.645, 6.885, 11.355], [2.56, 0.218, 16.12], [6.87, 9.042, 12.097], [7.176, 4.649, 13.993], [1.751, 8.592, 12.359], [2.833, 6.473, 17.765], [2.743, 5.978, 16.031], [7.735, 5.684, 17.503], [5.184, -0.001, 14.974], [1.026, 6.158, 18.01], [6.173, 6.041, 16.703], [2.071, 0.343, 10.991], [0.874, 10.171, 15.962], [8.024, 8.349, 17.403], [0.155, 4.552, 14.97], [0.518, 1.871, 12.953], [0.515, 9.271, 14.526], [0.524, 9.047, 17.268], [3.788, 0.951, 14.587]]}, "run_times": ["melt and quench of 2 cells with the learned potential PET-MAD, 64 runs (166 atoms): 2,012 to 7,295 s each on 4 vCPUs (AMD EPYC, Intel Xeon).", "r²SCAN relaxation, 128 runs (166 atoms): 103 to 1,021 s each on 16 vCPUs (AMD EPYC, Intel Xeon).", "HSE06 single point, 4 runs (166 atoms): 735 to 802 s each on 16 vCPUs (AMD EPYC, Intel Xeon)."]}